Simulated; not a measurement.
{"formula": "ZrTiZnN", "space_group": "Cmcm", "property": "plasma frequency and Fermi velocity", "method": {"name": "r²SCAN", "program": "The DFT code and BoltzTraP2 26.3.1", "known_error": "In our tests on 28 metals, its plasma frequencies missed the measured ones by 13% in the median and were mostly too high, most of all in the magnets Fe and FeSn, at 1.7 and 2.6 times the measured."}, "notes": ["BoltzTraP2 interpolated the bands from 797 irreducible k-points. The sums over the Fermi surface are at 300 K, without spin–orbit coupling. The plasma frequency is Drude's, unscreened. All electrons are taken to have one mean free path λ, which isn't calculated. Correlations that make electrons heavier are left out."], "structure": {"cell": {"a": 3.179, "b": 16.807, "c": 4.174}, "sites": [["Zr", "4c", 0, 0.1089, 0.25], ["Ti", "4c", 0, 0.2855, 0.25], ["Zn", "4c", 0, 0.4596, 0.25], ["N", "4c", 0, 0.7035, 0.25]], "relaxed_in": "r²SCAN", "starting_structure": "a calculated one, made by putting other elements into a structure from the Materials Project or the Crystallography Open Database and relaxing it with the learned potential PET-OMat"}, "values": {"plasma_frequency_eV": 3.06, "rms_fermi_velocity_1e5_m_per_s": 3.15, "resistivity_times_mean_free_path_1e-16_ohm_m2": 18.3, "lowest_plasma_frequency_eV": 2.36, "highest_plasma_frequency_eV": 3.91, "resistivity_times_mean_free_path_along_best_axis_1e-16_ohm_m2": 10.9, "resistivity_times_mean_free_path_along_worst_axis_1e-16_ohm_m2": 29.0}, "ground_state": {"method": "r²SCAN", "program": "dft", "energy_above_hull_meV_per_atom": 0, "magnetic_order": "none"}, "notes_on_the_results": {"notes": ["The plasma frequency is 3.91 eV along a, 2.69 along b and 2.36 along c, with a root mean square of 3.06. On their own k-mesh, these sums have 0.50 states per eV and atom at the Fermi level.", "The resistivity times λ is 10.9 × 10⁻¹⁶ Ω m² along a, 26.9 along b and 29.0 along c, with a harmonic mean of 18.3."]}, "run_times": {"this_property": ["r²SCAN single point with band energies (8 atoms, 384 k-points, bands at 125 k-points): 13 s on 4 vCPUs (AMD EPYC).", "r²SCAN single point with band energies, 4 runs (8 atoms, 384 k-points): from 10 s (bands at 330 k-points) to 15 s (bands at 797 k-points) on 16 vCPUs (AMD EPYC), summing to 46 s.", "BoltzTraP2, band interpolation and Boltzmann transport, 3 runs (8 atoms, 4 bands): from 4 s (330 irreducible k-points) to 7 s (797 irreducible k-points) on 4 vCPUs (AMD EPYC), summing to 16 s.", "Together these used 14 vCPU-minutes."]}}